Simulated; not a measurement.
{"formula": "C4H14N16O2", "space_group": "P-1", "property": "Bader charges", "method": {"name": "r²SCAN+rVV10, with Bader's analysis of the density", "program": "our DFT code", "known_error": "In our tests on over 100 crystals, our DFT code's and VASP's mean charges of an element differed by 0.01 e in the median, and by about 0.3 e at most, in perchlorates, where our DFT code's match a calculation with all the electrons."}, "notes": ["Sites are numbered by element in the order of the structure's list, and are given only where an element's atoms differ by 0.05 e or more.", "A Bader charge is not an oxidation state: in a salt it's usually smaller, and in an alloy it also counts how the atoms share the space.", "Our own script averages the atoms' charges, and gives any maximum of the density on a bond between two like atoms of a non-metal or metalloid to those atoms.", "The remaining notes are on the crystal's structure and ground state.", "In a crystal of molecules, the gap in r²SCAN+rVV10 was typically 35 to 45% narrower than by G₀W₀ in our tests."], "caution": "The crystal's structure or ground state is in some doubt; see the notes after the results.", "structure": {"cell": {"a": 3.484, "b": 8.163, "c": 11.191, "alpha": 102.34, "beta": 98, "gamma": 87.76}, "sites": [["C", "2i", 0.0375, 0.0779, 0.044], ["C", "2i", 0.4481, 0.252, 0.706], ["H", "2i", 0.0851, 0.7677, 0.5021], ["H", "2i", 0.2493, 0.0344, 0.7368], ["H", "2i", 0.3367, 0.2865, 0.8841], ["H", "2i", 0.3118, 0.5549, 0.3481], ["H", "2i", 0.3942, 0.022, 0.5922], ["H", "2i", 0.5369, 0.459, 0.843], ["H", "2i", 0.5173, 0.7131, 0.5609], ["O", "2i", 0.0592, 0.3416, 0.3153], ["N", "2i", -0.031, 0.1035, 0.1619], ["N", "2i", 0.0796, 0.2619, 0.2051], ["N", "2i", 0.1807, 0.2126, 0.0175], ["N", "2i", 0.2072, 0.3302, 0.1207], ["N", "2i", 0.4249, 0.3411, 0.8183], ["N", "2i", 0.3717, 0.7678, 0.4935], ["N", "2i", 0.335, 0.0933, 0.6735], ["N", "2i", 0.431, 0.672, 0.3774]], "relaxed_in": "r²SCAN+rVV10", "starting_structure": "a calculated one from the Materials Cloud three-dimensional crystals database, as copied in the data set Massive Atomic Diversity"}, "values": {"mean_charges_e": {"C": 1.46, "H": 0.48, "O": -0.64, "N": -0.71}, "charges_of_unlike_sites_e": {"C1": 1.09, "C2": 1.82, "H1": 0.4, "H2": 0.5, "H3": 0.52, "H4": 0.5, "H5": 0.48, "H6": 0.51, "H7": 0.45, "N1": -0.69, "N2": 0.28, "N3": -0.72, "N4": -0.14, "N5": -1.36, "N6": -0.75, "N7": -1.34, "N8": -0.93}, "mean_basin_volumes_Å3": {"C": 5.3, "H": 2.8, "O": 16.0, "N": 13.2}}, "ground_state": {"method": "r²SCAN+rVV10", "program": "our DFT code", "energy_above_hull_meV_per_atom": 263, "magnetic_order": "none"}, "notes_on_the_results": {"notes": ["The remaining notes are on the crystal's structure and ground state.", "The crystal's relaxation moved far from the starting structure."]}, "run_times": {"this_property": ["Our DFT code, r²SCAN+rVV10 single point with Bader charges (36 atoms, 132 k-points): 19 s on 16 vCPUs (Intel Xeon)."]}}